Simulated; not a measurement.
{"title": "Infrared bands before and after a step. GeH₄(g) → GeH₃* + H*, at the two atoms of one dimer (bare Si and bare Si) on Si₀.₇₅Ge₀.₂₅(001)-2×1", "sort": "dissociative adsorption", "process": "epitaxy on Si₀.₇₅Ge₀.₂₅ from the vapour, or its doping, pretreatment or contamination", "equation": "GeH₄(g) → GeH₃* + H*", "surface": "Si₀.₇₅Ge₀.₂₅(001)-2×1: rows of dimers, eight to a cell. It is clean. The site is the two atoms of one dimer (Si and Si), which are bare. In the equation, * marks a group on the surface.", "molecules": ["germane"], "series": [{"series": "dissociative adsorption, as the crystal changes (reaction: GeH₄(g) → GeH₃* + H*; face: (001)-2×1; cover of the other sites: none; site: the two atoms of one dimer)", "what_changes": "the crystal", "here": "Si₀.₇₅Ge₀.₂₅, at the two atoms of one dimer (bare Si and bare Si)"}, {"series": "dissociative adsorption, as the strain changes (reaction: GeH₄(g) → GeH₃* + H*; crystal: Si₀.₇₅Ge₀.₂₅; face: (001)-2×1; cover of the other sites: none; at the two atoms of one dimer (bare Si and bare Si))", "what_changes": "the strain", "here": "none"}, {"series": "dissociative adsorption, as the reaction changes (crystal: Si₀.₇₅Ge₀.₂₅; face: (001)-2×1; cover of the other sites: none; at the two atoms of one dimer (bare Si and bare Si))", "what_changes": "the reaction", "here": "GeH₄(g) → GeH₃* + H*"}], "method": {"structures": "The slab has 7 atomic layers, and was built at the weighted mean of the r²SCAN+rVV10 lattice constants of Si and Ge. Its atoms are in one fixed random arrangement, apart from the site's, and other arrangements would give other values. Its lowest two layers are held, as is the underside's ending of H. The top's reconstruction and cover were chosen, and weren't tested against others. A learned potential (or in a few steps a rule) proposed the step's product, and r²SCAN+rVV10 in our DFT code relaxed it and the surface before the step. Lower forms may exist. The periodic cell is 15.53 by 15.53 Å at 90°, with about 10 Å of vacuum along z. For this record each method relaxed all but the 64 held atoms again, in that same cell, by our quasi-Newton optimiser on VASP's forces, to 0.015 eV/Å unless a doubt says otherwise.", "dft": "Plane-wave PAW DFT in VASP 6.6.1, with a cutoff of 520 eV, the single k-point (0.25, 0.25), Gaussian smearing of 0.02 eV, a dipole correction, and no spin unless a note says so. The slab's Ge has no semicore shells, but for some or all of the atoms that move. A value is r²SCAN+rVV10's unless it names another method.", "vibrations": "Each method's force constants are from central differences of its forces, at ±0.03 Å, or ±0.015 Å for an H on C, N, O, F or another H. Only the atoms whose positions are listed move: the added and the reacting groups, some other groups whose bond to H the step stretches, shortens or turns, and some of the atoms that hold them. The others are held in place, and atoms that a translation of the slab relates share their constants.", "bands": "A band gathers nearby modes with one assignment, and gives their summed intensity and their mean wavenumber, weighted by the intensities of r²SCAN+rVV10's modes. Another method's modes, and those with every moving H replaced by D, are matched by overlap, and left out where that is poor. Modes under 300 cm⁻¹ aren't given, nor the slab's own, nor most that are dark because like groups move out of phase. A band's coupling is the kinetic energy that the held neighbours would have as free masses, as a share of its own. It's stated from 4%, where the band is less sure, and the band is left out from 8%, or from 30% for a ligand's own motion. Some that are given still lie among the slab's own phonons, and would mix with them.", "assignments": "Our code makes the assignments, by each bond's share of the potential energy and the bends' kinetic energies. Shares are rough for bends, and for bonds in a ring or a bridge, so a name with a share under half is unsure too. “On” lists a group's bonded neighbours, and a dash says nothing of a bond's order. Symmetric and antisymmetric compare a bridge's bonds to like atoms, and otherwise the like bonds of the atom that is named first. A force constant is the Cartesian one between the bond's two atoms, along the bond, and not a valence one.", "intensities": "An intensity is the usual double-harmonic one, per mole of cells, for only the named directions of the field. The normal one is from the slope of the whole cell's dipole, so it includes the slab's screening, and is that for a field in the vacuum. That slope is found from the forces in fields of ±0.1 V/Å. The in-plane one sums both directions, from PBEsol's Born charges by perturbation theory, with no dipole correction. These are rough on so few k-points, and what their sum misses zero by is taken off the slab's own heavy atoms. ", "anharmonicity": "“With anharmonicity” is an estimate for stretches of H, which takes each bond as a Morse oscillator whose exponent is from DFT's forces at ±0.06 Å, with one exponent for all of a carbon's H. It's rough for hydrogen-bonded groups."}, "known_errors": ["Against 31 measured bands of groups on semiconductors, r²SCAN+rVV10's wavenumbers (with anharmonicity for stretches of H, and otherwise harmonic) are a median 0.6% off, or 12 cm⁻¹, with 12 too high. 30 are within 6%, and the worst is 7% off. Of 23 differences of 20 cm⁻¹ or more between like bands, 23 have the right sign, and their median error is 30%. That passed our marks, which were a median of 2.5%, nine in ten within 6%, four signs in five, and differences to 50%.", "Intensities weren't checked on surfaces. In 21 measured bands of 8 small gases, r²SCAN+rVV10's are a median 18% off, and lie between 0.7 and 1.6 times the measured ones, which are themselves unsure by 10 to 20%.", "On 10 structures, letting one more shell of atoms move moved the bands above 1200 cm⁻¹ by a median of under 0.1% (at most 0.9%), and moved or split the lower ones by a median 0.7% (at most 7.4%). The former's intensities of over 10 km/mol changed by a median of under 1% (at most 87%).", "On 10 structures, a cutoff of 800 eV with finer grids (or on a metal a finer k-mesh and semicore shells) moved the bands above 1200 cm⁻¹ by a median 0.4% (at most 0.9%), and moved or split the lower ones by a median 0.2% (at most 2.1%). The former's intensities of over 10 km/mol changed by a median 3% (at most 25%).", "Wavenumbers are unscaled, and are for this one structure at rest, with its periodic images moving in phase. Overtones, Fermi resonances, line widths, temperature, other conformers and sites, and coupling to groups that are held are all left out."], "after_the_step": {"moving_atoms": "GeSi₂H₄", "modes_given": "12 of 21", "bands": [{"assignment": "Si–H stretch of SiH on Ge and two Si", "at": "Si11", "modes": 1, "harmonic_per_cm": {"r²SCAN+rVV10": 2158, "rev-vdW-DF2": 2075, "PBEsol": 2087}, "with_anharmonicity_per_cm": 2077, "harmonic_with_D_per_cm": 1552, "normal_intensity_km_per_mol": {"r²SCAN+rVV10": 14, "rev-vdW-DF2": 14, "PBEsol": 15}, "in_plane_intensity_km_per_mol": {"PBEsol": 19}, "bond_Å": {"r²SCAN+rVV10": 1.493, "rev-vdW-DF2": 1.506, "PBEsol": 1.508}, "force_constant_eV_per_Å2": 16.1}, {"assignment": "antisymmetric Ge–H stretch of GeH₃ on Si", "at": "Ge145", "modes": 1, "harmonic_per_cm": {"r²SCAN+rVV10": 2145, "rev-vdW-DF2": 2067, "PBEsol": 2091}, "with_anharmonicity_per_cm": 2068, "harmonic_with_D_per_cm": 1530, "normal_intensity_km_per_mol": {"r²SCAN+rVV10": 0.1, "rev-vdW-DF2": 0.3, "PBEsol": 0.1}, "in_plane_intensity_km_per_mol": {"PBEsol": 170}, "bond_Å": {"r²SCAN+rVV10": 1.529, "rev-vdW-DF2": 1.541, "PBEsol": 1.536}, "force_constant_eV_per_Å2": 15.8}, {"assignment": "Ge–H stretch of GeH₃ on Si", "at": "Ge145", "modes": 1, "harmonic_per_cm": {"r²SCAN+rVV10": 2134, "rev-vdW-DF2": 2054, "PBEsol": 2080}, "with_anharmonicity_per_cm": 2057, "harmonic_with_D_per_cm": 1520, "normal_intensity_km_per_mol": {"r²SCAN+rVV10": 34, "rev-vdW-DF2": 32, "PBEsol": 18}, "in_plane_intensity_km_per_mol": {"PBEsol": 56}, "bond_Å": {"r²SCAN+rVV10": 1.529, "rev-vdW-DF2": 1.542, "PBEsol": 1.536}, "force_constant_eV_per_Å2": 15.7}, {"assignment": "symmetric Ge–H stretch of GeH₃ on Si", "at": "Ge145", "modes": 1, "harmonic_per_cm": {"r²SCAN+rVV10": 2107, "rev-vdW-DF2": 2023, "PBEsol": 2055}, "with_anharmonicity_per_cm": 2028, "harmonic_with_D_per_cm": 1495, "normal_intensity_km_per_mol": {"r²SCAN+rVV10": 6.4, "rev-vdW-DF2": 7.4, "PBEsol": 12}, "in_plane_intensity_km_per_mol": {"PBEsol": 160}, "bond_Å": {"r²SCAN+rVV10": 1.533, "rev-vdW-DF2": 1.546, "PBEsol": 1.539}, "force_constant_eV_per_Å2": 15.4}, {"assignment": "antisymmetric deformation of GeH₃ on Si", "at": "Ge145", "modes": 2, "harmonic_per_cm": {"r²SCAN+rVV10": 875, "rev-vdW-DF2": 844, "PBEsol": 841}, "harmonic_with_D_per_cm": 622, "normal_intensity_km_per_mol": {"r²SCAN+rVV10": 2.4, "rev-vdW-DF2": 2.6, "PBEsol": 1.8}, "in_plane_intensity_km_per_mol": {"PBEsol": 100}}, {"assignment": "umbrella of GeH₃ on Si", "at": "Ge145", "modes": 1, "harmonic_per_cm": {"r²SCAN+rVV10": 773, "rev-vdW-DF2": 745, "PBEsol": 736}, "harmonic_with_D_per_cm": 554, "normal_intensity_km_per_mol": {"r²SCAN+rVV10": 84, "rev-vdW-DF2": 80, "PBEsol": 78}, "in_plane_intensity_km_per_mol": {"PBEsol": 180}}, {"assignment": "bend of SiH on Ge and two Si", "at": "Si11", "modes": 2, "harmonic_per_cm": {"r²SCAN+rVV10": 615, "rev-vdW-DF2": 587, "PBEsol": 579}, "range_per_cm": [608, 620], "harmonic_with_D_per_cm": 465, "normal_intensity_km_per_mol": {"r²SCAN+rVV10": 0.4, "rev-vdW-DF2": 0.3, "PBEsol": 0.3}, "in_plane_intensity_km_per_mol": {"PBEsol": 540}}, {"assignment": "rock of GeH₃ on Si", "at": "Ge145", "share_percent": 72, "mixed_with": "motion of the slab's own bonds (27%)", "modes": 2, "harmonic_per_cm": {"r²SCAN+rVV10": 469, "rev-vdW-DF2": 451, "PBEsol": 450}, "range_per_cm": [467, 477], "harmonic_with_D_per_cm": 386, "normal_intensity_km_per_mol": {"r²SCAN+rVV10": 1.5, "rev-vdW-DF2": 1.5, "PBEsol": 1.1}, "in_plane_intensity_km_per_mol": {"PBEsol": 41}}, {"assignment": "Si–Ge stretch of GeH₃ on Si", "at": "Ge145", "share_percent": 51, "mixed_with": "motion of the slab's own bonds (46%)", "modes": 1, "harmonic_per_cm": {"r²SCAN+rVV10": 419, "rev-vdW-DF2": 404, "PBEsol": 408}, "normal_intensity_km_per_mol": {"r²SCAN+rVV10": 0.0, "rev-vdW-DF2": 0.0, "PBEsol": 0.0}, "in_plane_intensity_km_per_mol": {"PBEsol": 0.1}, "bond_Å": {"r²SCAN+rVV10": 2.373, "rev-vdW-DF2": 2.388, "PBEsol": 2.376}, "force_constant_eV_per_Å2": 8.6}], "agreement": "rev-vdW-DF2's wavenumbers lie a mean 3.8% below r²SCAN+rVV10's, and it agrees on the order of 9 of 9 pairs of bands 20 to 200 cm⁻¹ apart. PBEsol's wavenumbers lie a mean 3.6% below r²SCAN+rVV10's, and it agrees on the order of 9 of 9 pairs of bands 20 to 200 cm⁻¹ apart.", "positions_Å": "Si11 8.51 7.82 13.86; Si12 10.91 7.77 13.83; Ge145 12.03 7.77 15.92; H146 8.03 7.84 15.28; H147 13.54 7.71 15.67; H148 11.72 9.05 16.71; H149 11.62 6.55 16.76"}, "difference_spectrum": {"about": "r²SCAN+rVV10's harmonic spectrum of the moving groups alone, after the step less before, for a field along the normal, with Gaussian lines 20 cm⁻¹ wide at half height. These are its largest peaks above 950 cm⁻¹ that come from the bands given, each as the km/mol of one line of the same height. A band that only shifts makes a loss beside a gain, though one of the two can be too low or too weak to be listed. Gases aren't included. Nor are any groups that were held, whose intensities can change by as much or more, as an adsorbate screens or turns them.", "peaks": [{"per_cm": 2154, "gain": 15, "mostly": "Si–H stretch of SiH on Ge and two Si"}, {"per_cm": 2134, "gain": 34, "mostly": "Ge–H stretch of GeH₃ on Si"}, {"per_cm": 2109, "gain": 6.7, "mostly": "symmetric Ge–H stretch of GeH₃ on Si"}]}, "notes": ["No bands were calculated before the step, where the reacting site has only bare atoms."], "run_times": ["r²SCAN+rVV10 relaxation in VASP, after a rough warm-up in PBEsol (149 atoms): 2,212 s on 32 vCPUs (AMD EPYC).", "r²SCAN+rVV10 force constants and dipole derivatives by finite differences in VASP, after a rough warm-up in PBEsol, 2 runs (149 atoms): 9,206 to 14,945 s each on 32 vCPUs (AMD EPYC, Intel Xeon).", "r²SCAN+rVV10 forces in two fields along the normal in VASP, after a rough warm-up in PBEsol (149 atoms): 868 s on 32 vCPUs (Intel Xeon).", "rev-vdW-DF2 relaxation in VASP, after a rough warm-up in PBEsol (149 atoms): 1,660 s on 16 vCPUs (AMD EPYC).", "rev-vdW-DF2 force constants and dipole derivatives by finite differences in VASP, after a rough warm-up in PBEsol (149 atoms): 16,678 s on 16 vCPUs (AMD EPYC).", "rev-vdW-DF2 forces in two fields along the normal in VASP, after a rough warm-up in PBEsol (149 atoms): 1,488 s on 16 vCPUs (AMD EPYC).", "PBEsol relaxation in VASP, after a rough warm-up in PBEsol (149 atoms): 819 s on 16 vCPUs (Intel Xeon).", "PBEsol force constants and dipole derivatives by finite differences in VASP, after a rough warm-up in PBEsol (149 atoms): 9,268 s on 16 vCPUs (AMD EPYC).", "PBEsol Born charges by perturbation theory in VASP, after a rough warm-up in PBEsol (149 atoms): 2,787 s on 16 vCPUs (AMD EPYC).", "PBEsol forces in two fields along the normal in VASP, after a rough warm-up in PBEsol (149 atoms): 726 s on 16 vCPUs (Intel Xeon)."]}